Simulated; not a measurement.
{"series": "Cl in place of the O on the dangling bonds in a stack of amorphous HfO₂ on monolayer WSe₂", "what_changes": "the site", "about": "These values are gathered from the members' own records, and the series may have further members that aren't given here. A pair of members is compared in the methods that have both. The methods disagree on it if two put it in opposite orders, each by more than any stated margin, and it's otherwise too close to tell if one is within that margin. Signs are counted likewise. A percentage is null where the mean size is within the margin. Agreement between methods doesn't show that they're right.", "quantities": [{"quantity": "the energy that passivation takes up, in eV, with atoms exchanged with their elements and the Fermi level at mid-gap in monolayer WSe₂", "methods_and_checks": ["Plane-wave PAW DFT, with waves that fade out about a cutoff of 510 eV and end at 561, the one k-point (¼, ¼, ¼) and 0.01 eV of Gaussian smearing. The meta-GGA r²SCAN and the screened hybrid HSE06 each relaxed all the atoms, at a fixed lattice. In this stack r²SCAN has rVV10 and HSE06 has D3(BJ), and the others have no dispersion. In the model that corrects for periodic images, the sheet has its bulk crystal's permittivities over one layer's spacing, and a further 0.6 Å of vacuum, with smoothed edges, parts it from the insulator on each side. That width was fitted to the far atoms' potentials in 58 charged states of such stacks with glasses, and in five with h-BN. The learned potential PET-MAD proposed the forms. Each defect is in its lowest held charge, and a group such as OH is whole unless a note says otherwise. A layer's band edges are calculated apart, in the same functional on a k-mesh, and lined up by the potential at its inner atoms. They are the bulk material's, and lack a thin layer's confinement, though a monolayer's are those of the lone sheet. A crystal's have r²SCAN's shift from spin–orbit coupling, which nothing else has, and a glass's lie in the tails of its bands. Against 10 measured activation energies of H₂'s reaction with dangling bonds and of the H's loss, with zero-point terms, HSE06 was 0.35 eV off on average (16% of their size). That missed our marks, but beat predicting no change between like cases. The others' mean misses were: HISS 0.36 eV (17%), r²SCAN 0.39 eV (18%). At the Si and Ge of a channel, its barriers counted from H₂ in the gas were on average 0.33 eV too low (21%), and its energies to free an H atom 0.48 eV too high (18%). Some of the measured barriers count from H₂ dissolved in the oxide, which could move that first error by 0.1 eV (6%) either way. Those are all in Si, SiGe, SiC or SiO₂, and no other material's, passivant's or step's energy was checked. r²SCAN's anharmonic X–H stretches were on average 2.6% from 12 measured ones, some of them on free surfaces. That failed our check, as it did no better between like cases than predicting no change. Against 10 measured levels of dangling bonds at Si and SiC under SiO₂, HSE06 was 0.58 eV off on average (28% of the gap). That failed our check, as it did no better between like cases than predicting no change. On Si its +1/0 levels were on average 0.31 eV too low (28%), and its 0/−1 levels 0.13 eV too high (12%). On SiC those of a C adatom over a second-layer C, which may not be the measured centre, were 2.01 eV too high (62%). Against 46 measured levels of main-group defects in bulk crystals, placed in the middle of such stacks' channels, HSE06 gave a value for 43, and was 0.13 eV off on average (7% of the gap). That missed our marks, but beat predicting no change between like cases. Against 24 measured levels of transition metals placed likewise, HSE06 was 0.18 eV off on average (13% of the gap). That passed our check. Against 9 measured levels in insulators, which are less surely assigned, HSE06 gave a value for 7, and was 0.54 eV off on average (8% of the insulator's calculated gap), mostly too low. That missed our marks, but beat predicting no change between like cases. Against 36 measured valence offsets at insulators, HSE06 was 0.73 eV off on average (36% of their size), mostly too low. That missed our marks, but beat predicting no change between like cases. HSE06's isotropic hyperfine couplings were a median of 22% from 9 measured ones. That missed our marks, but beat predicting no change between like cases."], "members": [{"member": "a dangling bond on O, backed by one Hf, at H205, 1.3 Å into the amorphous HfO₂ from interface 1, monolayer WSe₂ under amorphous HfO₂", "note": "At mid-gap HSE06 has the charge −1 when bare, and 0 with the passivant. Bare: In charge 0 the atoms ended in different forms in HSE06 and r²SCAN, so part of their difference is one of structure. Bare: In HSE06's charge +1 the whole sheet has slid along the film, as only so small a cell allows. That is in its energy. ", "HSE06": -0.88, "HISS": -0.65, "r²SCAN": -0.55}, {"member": "a dangling bond on O, backed by two Hf, at H204, 1.5 Å into the amorphous HfO₂ from interface 1, monolayer WSe₂ under amorphous HfO₂", "note": "At mid-gap HSE06 has the charge −1 when bare, and 0 with the passivant.", "HSE06": 1.12, "HISS": 1.52, "r²SCAN": 1.47}, {"member": "a dangling bond on O, backed by two Hf, at H206, 1.1 Å into the amorphous HfO₂ from interface 1, monolayer WSe₂ under amorphous HfO₂", "note": "At mid-gap HSE06 has the charge −1 when bare, and 0 with the passivant.", "HSE06": 0.89, "HISS": 1.25, "r²SCAN": 1.23}], "agreement": {"margin": 0.05, "all methods": {"on_each_member's_sign": {"agree": 3, "disagree": 0}, "on_each_pair's_order": {"agree": 3, "disagree": 0}}, "HISS against HSE06": {"on_each_member's_sign": {"agree": 3, "disagree": 0}, "on_each_pair's_order": {"agree": 3, "disagree": 0}, "mean_difference": 0.33, "mean_absolute_difference_as_percent_of_the_mean_size": 34.3, "mean_absolute_difference_in_changes_between_members_as_percent_of_their_mean_size": 8.5}, "r²SCAN against HSE06": {"on_each_member's_sign": {"agree": 3, "disagree": 0}, "on_each_pair's_order": {"agree": 3, "disagree": 0}, "mean_difference": 0.34, "mean_absolute_difference_as_percent_of_the_mean_size": 35.3, "mean_absolute_difference_in_changes_between_members_as_percent_of_their_mean_size": 1.0}}}]}